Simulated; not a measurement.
{"formula": "C11H6F5NO2", "space_group": "P-1", "property": "electric field gradients and quadrupole couplings", "method": {"name": "r²SCAN+rVV10", "program": "dft", "known_error": "In our tests on 74 crystals, 83 quadrupole couplings of various elements lay typically 10% from the measured ones, and within 25% four times in five, though small ones can be far off."}, "notes": ["The gradients are for atoms at rest. Vzz is the tensor's principal value of largest size. A coupling is the size of eQVzz/h, for the isotope's tabulated quadrupole moment Q (Stone, IAEA, INDC(NDS)-0833, 2021). A site's number counts its element's sites in the structure's order.", "Our tests had no ²H, and no ¹⁴N in a molecule. Where water or a CH₃, NH₃ or NH₄ group turns, a measured coupling is an average, and can be far smaller.", "The remaining notes are on the crystal's structure and ground state.", "In a crystal of molecules, the gap in r²SCAN+rVV10 was typically 35 to 45% narrower than by G₀W₀ in our tests."], "caution": "Some of these results are doubtful; see the notes after them.", "values": {"sites": {"C1": {"Vzz_1e21_V_per_m2": 2.98, "asymmetry": 0.04}, "C2": {"Vzz_1e21_V_per_m2": 2.6, "asymmetry": 0.13}, "C3": {"Vzz_1e21_V_per_m2": 2.08, "asymmetry": 0.49}, "C4": {"Vzz_1e21_V_per_m2": -3.62, "asymmetry": 0.65}, "C5": {"Vzz_1e21_V_per_m2": 2.88, "asymmetry": 0.22}, "C6": {"Vzz_1e21_V_per_m2": -3.08, "asymmetry": 0.28}, "C7": {"Vzz_1e21_V_per_m2": 2.08, "asymmetry": 0.39}, "C8": {"Vzz_1e21_V_per_m2": 2.51, "asymmetry": 0.1}, "C9": {"Vzz_1e21_V_per_m2": 2.52, "asymmetry": 0.85}, "C10": {"Vzz_1e21_V_per_m2": -3.67, "asymmetry": 0.03}, "C11": {"Vzz_1e21_V_per_m2": 3.12, "asymmetry": 0.77}, "H1": {"Vzz_1e21_V_per_m2": 2.9, "asymmetry": 0.07, "isotope": "2H", "quadrupole_coupling_size_MHz": 0.2, "highest_NQR_line_MHz": 0.154}, "H2": {"Vzz_1e21_V_per_m2": 2.9, "asymmetry": 0.06, "isotope": "2H", "quadrupole_coupling_size_MHz": 0.2, "highest_NQR_line_MHz": 0.154}, "H3": {"Vzz_1e21_V_per_m2": 2.96, "asymmetry": 0.07, "isotope": "2H", "quadrupole_coupling_size_MHz": 0.204, "highest_NQR_line_MHz": 0.157}, "H4": {"Vzz_1e21_V_per_m2": 2.91, "asymmetry": 0.06, "isotope": "2H", "quadrupole_coupling_size_MHz": 0.201, "highest_NQR_line_MHz": 0.154}, "H5": {"Vzz_1e21_V_per_m2": 2.97, "asymmetry": 0.05, "isotope": "2H", "quadrupole_coupling_size_MHz": 0.205, "highest_NQR_line_MHz": 0.156}, "H6": {"Vzz_1e21_V_per_m2": 2.34, "asymmetry": 0.17, "isotope": "2H", "quadrupole_coupling_size_MHz": 0.162, "highest_NQR_line_MHz": 0.128}, "O1": {"Vzz_1e21_V_per_m2": 13.0, "asymmetry": 0.22, "isotope": "17O", "quadrupole_coupling_size_MHz": 8.07, "highest_NQR_line_MHz": 2.4}, "O2": {"Vzz_1e21_V_per_m2": -13.0, "asymmetry": 0.41, "isotope": "17O", "quadrupole_coupling_size_MHz": 8.07, "highest_NQR_line_MHz": 2.35}, "N": {"Vzz_1e21_V_per_m2": -9.55, "asymmetry": 0.2, "Vzz_axis": "at 85° to its shortest bond (to C)", "isotope": "14N", "quadrupole_coupling_size_MHz": 4.72, "highest_NQR_line_MHz": 3.77}, "F1": {"Vzz_1e21_V_per_m2": 28.1, "asymmetry": 0.05}, "F2": {"Vzz_1e21_V_per_m2": 28.8, "asymmetry": 0.03}, "F3": {"Vzz_1e21_V_per_m2": 27.6, "asymmetry": 0.01}, "F4": {"Vzz_1e21_V_per_m2": 27.5, "asymmetry": 0.01}, "F5": {"Vzz_1e21_V_per_m2": 27.7, "asymmetry": 0.01}}}, "structure": {"cell": {"a": 7.104, "b": 8.575, "c": 8.869, "alpha": 109.39, "beta": 91.31, "gamma": 95.18}, "sites": [["C", "2i", 0.1097, 0.3253, 0.2621], ["C", "2i", 0.1384, 0.4989, 0.3317], ["C", "2i", 0.135, 0.2454, 0.1013], ["C", "2i", 0.1735, 0.1444, 0.7326], ["C", "2i", 0.1961, 0.5969, 0.2421], ["C", "2i", 0.1919, 0.3446, 0.0106], ["C", "2i", 0.2247, 0.5196, 0.0799], ["C", "2i", 0.2874, 0.5826, 0.9588], ["C", "2i", 0.292, 0.4515, 0.8199], ["C", "2i", 0.3235, 0.0181, 0.7089], ["C", "2i", 0.375, 0.4643, 0.6744], ["H", "2i", 0.0693, 0.2509, 0.336], ["H", "2i", 0.1195, 0.557, 0.4582], ["H", "2i", 0.1147, 0.1115, 0.0513], ["H", "2i", 0.2226, 0.7304, 0.296], ["H", "2i", 0.3311, 0.7101, 0.9708], ["H", "2i", 0.4756, 0.6274, 0.5848], ["O", "2i", 0.4066, 0.6202, 0.6811], ["O", "2i", 0.4161, 0.3455, 0.5616], ["N", "2i", 0.2317, 0.3031, 0.8489], ["F", "2i", 0.0173, 0.0733, 0.7803], ["F", "2i", 0.1257, 0.1571, 0.5907], ["F", "2i", 0.2626, 0.8784, 0.5903], ["F", "2i", 0.3479, 0.9835, 0.844], ["F", "2i", 0.4894, 0.0786, 0.6745]], "relaxed_in": "r²SCAN+rVV10", "starting_structure": "a measured one from the Crystallography Open Database"}, "ground_state": {"method": "r²SCAN+rVV10", "program": "dft", "energy_above_hull_meV_per_atom": 263, "magnetic_order": "none"}, "notes_on_the_results": {"notes": ["By Löwdin's projections, N's p orbital along the axis of Vzz holds 1.60 electrons, and the two across it 1.17 each on average. These counts move charge from anions to cations, so they compare only between sites with like neighbours, and to about 0.03 electron. In our tests such counts followed large changes of a gradient, but not always those of about 10%.", "Where the asymmetry is near 1, Vzz's sign and axis say little.", "The remaining notes are on the crystal's structure and ground state.", "Its volume ends 7% smaller and its cell's a ends 7% shorter than in the measured structure from which it began. The calculation leaves out thermal and zero-point expansion."]}, "run_times": {"this_property": ["r²SCAN+rVV10 single point with electric field gradients (50 atoms, 96 k-points): 32 s on 16 vCPUs (Intel Xeon).", "r²SCAN+rVV10 single point (50 atoms, 96 k-points): 86 s on 16 vCPUs (Intel Xeon).", "Together these used 31 vCPU-minutes."]}}